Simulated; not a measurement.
{"series": "SiHCl3* → SiHCl2* + Cl* on IrSi(011)", "what_changes": "the layer that covers the face", "about": "These values are gathered from the members' own records, and the series may have further members that aren't given here. A pair of members is compared in the methods that have both. The methods disagree on it if two put it in opposite orders, each by more than any stated margin, and it's otherwise too close to tell if one is within that margin. Signs are counted likewise. A percentage is null where the mean size is within the margin. Agreement between methods doesn't show that they're right.", "quantities": [{"quantity": "the top above the free molecule, in eV", "methods_and_checks": ["Plane-wave PAW DFT. rev-vdW-DF2 made the structures and vibrations, from starts that learned potentials proposed, and r²SCAN+rVV10, optB88-vdW and RPBE are single points on those structures. optB88-vdW is close kin to rev-vdW-DF2, so their agreement shows little. RPBE has no dispersion, so it binds large fragments too weakly, to the slab and to each other. A star marks what is adsorbed. Energies are electronic, with no zero-point energy unless they say so. PET-MAD ran with D3 dispersion. A covered cell keeps its whole layer, and no barrier to getting through that is counted. Against 15 barriers of small molecules on Ru, Rh, Ir and NiAl, derived from measurements (three are those of functionals that match molecular beams, one of them RPBE), the mean absolute error was 0.41 eV (46% of the mean size) in rev-vdW-DF2, 0.50 (55%) in r²SCAN+rVV10, 0.35 (39%) in optB88-vdW and 0.16 (18%) in RPBE. On average rev-vdW-DF2 put the 7 from the gas 0.56 eV (77%) too low, the 5 splittings on the surface 0.29 eV (31%) too low and the 3 recombinations 0.28 eV (22%) too high. In rev-vdW-DF2, 29 differences between them of over 0.2 eV (0.87 on average) were 58% off, and 86% had the right sign. So rev-vdW-DF2 missed our pass mark (0.2 eV and 25%, with differences under 50% off and 85% right in sign). RPBE met it. Trends between faces are barely tested. No measured case had a halogen, a precursor or a large ligand, or was on Mo or a silicide. That check is of clean faces. Among spectators only two values were checked, water's binding among O on Ru and CO's barrier to burning among O on Rh (with 0.44 of a layer, against the measured 0.5), and the mean absolute error was 0.18 eV (20% of the mean size) in rev-vdW-DF2, 0.33 (37%) in r²SCAN+rVV10, 0.18 (21%) in optB88-vdW and 0.27 (30%) in RPBE. These are too few for a pass."], "members": [{"member": "CH2CHCH2*, 4 in the cell, or 2.5 a nm²", "note": "The saddle's mode hardly changes the reacting Si–Cl distance, so it's mainly another motion, such as a turn, a slide or an approach to the slab. Its own record lists doubts. ", "rev-vdW-DF2": 0.33, "r²SCAN+rVV10": 0.46, "optB88-vdW": 0.12, "RPBE": 1.51}, {"member": "PF3*, 6 in the cell, or 3.8 a nm²", "note": "Its own record lists doubts.", "rev-vdW-DF2": 0.89, "r²SCAN+rVV10": 0.8, "optB88-vdW": 0.78, "RPBE": 2.4}, {"member": "F*, 8 in the cell, or 5.1 a nm²", "note": "The saddle's mode hardly changes the reacting Si–Cl distance, so it's mainly another motion, such as a turn, a slide or an approach to the slab. Its own record lists doubts.", "rev-vdW-DF2": 0.47, "r²SCAN+rVV10": 0.44, "optB88-vdW": 0.45, "RPBE": 2.04}, {"member": "Cl*, 12 in the cell, or 7.6 a nm²", "note": "Its own record lists doubts. ", "rev-vdW-DF2": 1.4, "r²SCAN+rVV10": 1.41, "optB88-vdW": 1.49, "RPBE": 3.5}, {"member": "Si*, 12 in the cell, or 7.6 a nm²", "note": "The saddle's mode hardly changes the reacting Si–Cl distance, so it's mainly another motion, such as a turn, a slide or an approach to the slab. Its own record lists doubts.", "rev-vdW-DF2": -0.09, "r²SCAN+rVV10": -0.07, "optB88-vdW": -0.15, "RPBE": 0.8}, {"member": "Ir*, 30 in the cell, or 19.1 a nm²", "note": "The saddle's mode hardly changes the reacting Cl–Si distance, so it's mainly another motion, such as a turn, a slide or an approach to the slab. Its own record lists doubts.", "rev-vdW-DF2": -0.5, "r²SCAN+rVV10": -0.72, "optB88-vdW": -0.46, "RPBE": 0.72}], "agreement": {"margin": 0.05, "all methods but RPBE": {"on_each_member's_sign": {"agree": 6, "disagree": 0}, "on_each_pair's_order": {"agree": 14, "disagree": 0, "too_close_to_tell": 1}}, "all methods": {"on_each_member's_sign": {"agree": 4, "disagree": 2}, "on_each_pair's_order": {"agree": 14, "disagree": 0, "too_close_to_tell": 1}}, "r²SCAN+rVV10 against rev-vdW-DF2": {"on_each_member's_sign": {"agree": 6, "disagree": 0}, "on_each_pair's_order": {"agree": 14, "disagree": 0, "too_close_to_tell": 1}, "mean_difference": -0.03, "mean_absolute_difference_as_percent_of_the_mean_size": 13.6, "mean_absolute_difference_in_changes_between_members_as_percent_of_their_mean_size": 16.9}, "optB88-vdW against rev-vdW-DF2": {"on_each_member's_sign": {"agree": 6, "disagree": 0}, "on_each_pair's_order": {"agree": 15, "disagree": 0}, "mean_difference": -0.045, "mean_absolute_difference_as_percent_of_the_mean_size": 14.4, "mean_absolute_difference_in_changes_between_members_as_percent_of_their_mean_size": 15.8}, "RPBE against rev-vdW-DF2": {"on_each_member's_sign": {"agree": 4, "disagree": 2}, "on_each_pair's_order": {"agree": 15, "disagree": 0}, "mean_difference": 1.41, "mean_absolute_difference_as_percent_of_the_mean_size": 230.2, "mean_absolute_difference_in_changes_between_members_as_percent_of_their_mean_size": 59.7}}}]}